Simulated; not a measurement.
{"formula": "C2H12Fe2N2O10P2", "space_group": "P2_1/c", "property": "magnetic ground state among collinear orders", "method": {"name": "r²SCAN+U+rVV10 (U = 2.5 eV on Fe)", "program": "dft", "known_error": "On oxides and halides with a U in our tests, it told rightly whether a magnet has a net moment or is an antiferromagnet in 158 of 184, missed measured ordered moments by 0.3 μB on average, and gave an order to 10 of 11 that really have none. Its competing phases and elements may have used one too. Put on one zero, their energies agreed within 0.13 meV per atom in nine of ten, but about one magnetic run in fifty ended in another state."}, "notes": ["The moments are spins alone, and a site's is that within a sphere whose radius is about 0.4 of its atom's shortest bond.", "A label such as O3 counts that element's sites, in the structure's order.", "In our tests on oxides, the gap in r²SCAN with a U missed measured ones by 0.5 eV on average, and was about as often too wide as too narrow."], "caution": "Some of these results are doubtful; see the notes after them.", "values": {"magnetic_order": "antiferromagnetic", "kind_of_order_is_decided_in_this_method": true, "net_moment_μB_per_formula_unit": 0.0, "site_moments_μB": {"Fe": [4.04, -4.04], "O3": [0.07, -0.07], "O4": [0.07, -0.07]}, "list_of_orders": [{"order": "the ground state's order (spins opposed in all of the Fe–Fe pairs at 3.06 Å, none at 4.50 Å and none at 9.21 Å)", "energy_meV_per_magnetic_atom": -13.8}, {"order": "spins opposed in all of the Fe–Fe pairs at 3.06 Å, none at 4.50 Å and all at 9.21 Å", "energy_meV_per_magnetic_atom": -13.8}, {"order": "spins opposed in all of the Fe–Fe pairs at 3.06 Å, all at 4.50 Å and all at 9.21 Å", "energy_meV_per_magnetic_atom": -8.2}, {"order": "spins opposed in all of the Fe–Fe pairs at 3.06 Å, all at 4.50 Å and none at 9.21 Å", "energy_meV_per_magnetic_atom": -8.2}, {"order": "parallel spins", "energy_meV_per_magnetic_atom": 0}]}, "structure": {"cell": {"a": 4.491, "b": 6.125, "c": 18.371, "beta": 94.3}, "sites": [["N", "4e", 0.0557, 0.2344, 0.4524], ["H", "4e", 0.0946, 0.6067, 0.0623], ["H", "4e", 0.1435, 0.2194, 0.9048], ["H", "4e", 0.2198, 0.659, 0.4681], ["H", "4e", 0.221, 0.1751, 0.4897], ["H", "4e", 0.2735, 0.5237, 0.5545], ["H", "4e", 0.3688, 0.614, 0.6897], ["Fe", "4e", 0.0039, 0.6411, 0.2542], ["C", "4e", 0.108, 0.5886, 0.5135], ["P", "4e", 0.4919, 0.1, 0.6539], ["O", "4e", 0.1542, 0.6136, 0.6933], ["O", "4e", 0.2361, 0.1055, 0.7083], ["O", "4e", 0.3211, 0.105, 0.3257], ["O", "4e", 0.3254, 0.6888, 0.3333], ["O", "4e", 0.3588, 0.0832, 0.576]], "relaxed_in": "r²SCAN+U+rVV10 (U = 2.5 eV on Fe)", "starting_structure": "a measured one from the Crystallography Open Database"}, "ground_state": {"method": "r²SCAN+U+rVV10", "program": "dft", "energy_above_hull_meV_per_atom": 60}, "notes_on_the_results": {"notes": ["By their coarse meshes of k-points, the list's energies can be several meV off.", "Spins are opposed in all of the Fe–Fe pairs at 3.07 Å. The spins form (010) layers 1.3 to 1.7 Å apart, two up and two down.", "This is the lowest state found from 14 collinear starts. The list's distances and energies, per Fe, are from rougher runs with fewer k-points, on the structure relaxed from parallel spins. With the two compared states relaxed and with the full k-points, this state lies 14.8 meV per Fe below parallel spins. The list leaves out further states, from −7.8 up."]}}